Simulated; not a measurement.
{"formula": "PbZrO3", "space_group": "Pbam", "property": "vacancy", "of": {"defect": "O vacancy", "site": ["O", "4e", 0, 0, 0.2966], "charge": 0}, "method": {"name": "r²SCAN supercell, relaxed in a fixed cell", "program": "dft", "known_error": "In 25 pure metals the vacancy's energy was 0.3 eV from the measured one on average and up to 1.1 eV off, and O's in twelve oxides 0.8 eV and up to 1.9; no alloy or metallic compound was checked, and of magnetic compounds only two oxides, whose O vacancies were 0.3 and 0.9 eV too high."}, "notes": ["It is in a supercell of 80 atoms that repeats every 10.1 Å.", "In the compound the chemical potential of O is at most its element's, and wherever it is lower, the vacancy costs less by as much.", "Only the neutral defect was calculated, though in a crystal with a gap a charged one may cost less.", "An element's sites are numbered in the order in which the structure lists them.", "The values leave out spin–orbit coupling.", "The remaining notes are on the crystal's structure and ground state.", "The gap in r²SCAN is typically 20 to 30% too narrow, by our tests.", "With spin–orbit coupling a gap in r²SCAN is usually too narrow, so it needn't be nearer the real one than the gap without."], "caution": "The crystal's structure or ground state is in some doubt; see the notes after the results.", "structure": {"cell": {"a": 5.915, "b": 11.827, "c": 8.219}, "sites": [["Pb", "4g", 0.2032, 0.1298, 0], ["Pb", "4h", 0.1942, 0.1237, 0.5], ["Zr", "8i", 0.2398, 0.376, 0.2504], ["O", "4e", 0, 0, 0.2966], ["O", "4f", 0, 0.5, 0.2691], ["O", "4g", 0.1987, 0.9036, 0], ["O", "4h", 0.2235, 0.8446, 0.5], ["O", "8i", 0.0326, 0.2383, 0.2201]], "relaxed_in": "r²SCAN", "starting_structure": "a measured one from the Crystallography Open Database"}, "values": {"formation_energy_with_its_atom_put_in_its_element_eV": 5.17, "the_same_with_no_atom_moved_eV": 5.56, "element_as": "O₂ molecules", "change_of_net_moment_muB": 0.0}, "ground_state": {"method": "r²SCAN", "program": "dft", "energy_above_hull_meV_per_atom": 34, "magnetic_order": "none"}, "notes_on_the_results": {"notes": ["Of the sites that DFT relaxed, the cheapest is O1.", "Relaxing moves the nearest atoms: 2 Zr by 0.14 Å outwards on average; 2 Pb by 0.30 Å inwards on average. The only distance that shortens by 0.4 Å or more, to under 3.6 Å, is Pb–Pb, from 3.72 to 3.32 Å.", "The crystal's gap in r²SCAN is 3.26 eV, and the vacancy leaves 2.0 electrons in it, about 1.8 eV above the valence band.", "A learned potential (PET-OMat) gave DFT its first guesses, and found no other low minimum by pushing the atoms around this vacancy. From the undistorted crystal, DFT reached the same energy. Also relaxed: O5, 0.21 eV higher (its largest move is Pb's 0.42 Å, its tightest new contact is Pb–Pb at 3.48 Å and its highest filled level lies about 1.8 eV above the valence band); O3, 0.25 eV higher (its largest move is Pb's 0.32 Å, its tightest new contact is Pb–Pb at 3.46 Å and its highest filled level lies about 1.7 eV above the valence band); O4, 0.32 eV higher (its largest move is Pb's 0.46 Å, its tightest new contact is Pb–Pb at 3.58 Å and its highest filled level lies about 1.7 eV above the valence band); O2, 0.71 eV higher.", "The remaining notes are on the crystal's structure and ground state.", "The ground state's band edges weren't searched for again with spin–orbit coupling, so its gap with that may be too wide."]}, "run_times": {"this_property": ["The learned potential PET-OMat, relaxations of a supercell with a vacancy (79 atoms, 5 defect positions): 78 s on 16 vCPUs (Intel Xeon).", "r²SCAN relaxation in a fixed cell, 12 runs (8 k-points): from 4.0 min (79 atoms, 9 steps) to 14 min (79 atoms, 15 steps) on 16 vCPUs, summing to 91 min.", "r²SCAN single point, 28 runs (79 atoms): from 25 s (8 k-points) to 4.3 min (8 k-points, spin-polarised) on 16 vCPUs, summing to 56 min.", "r²SCAN single point, 2 runs (40 atoms): 17 s (16 k-points) and 65 s (32 k-points) on 4 vCPUs.", "Together these used 40 vCPU-hours.", "Its runs, timed or not, include those on the perfect crystal, but not any shared ones behind its element's energy."]}}